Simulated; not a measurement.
{"formula": "Pb4Zr3TiO12", "space_group": "P1", "property": "point defect", "of": {"defect": "N on O's site", "site": ["O", "1a", 0.0321, 0.3847, 0.0228]}, "method": {"name": "DD-RSH-CAM supercell at one k-point, with the atoms held where r²SCAN left them after a search in PBEsol, and corrected for its size", "program": "VASP 6.6.1, with our DFT code for the band gap and the permittivities, and pydefect 0.10.1 for the correction", "known_error": "Four deep acceptors' levels were 0.4 to 1.2 eV deeper than measured."}, "notes": ["The remaining notes are on the crystal's structure and ground state.", "In a wide-gap oxide of Ti, V, Nb, Ta, Mo or W, the gap in r²SCAN is typically 0 to 15% below the measured edge of absorption, by our tests.", "With spin–orbit coupling a gap in r²SCAN is usually too narrow, so it needn't be nearer the real one than the gap without."], "caution": "Some of these results are doubtful; see the notes after them.", "structure": {"cell": {"a": 5.81, "b": 5.876, "c": 10.075, "alpha": 73.4, "beta": 90.15, "gamma": 60.12}, "sites": [["Pb", "1a", 0, 0, 0], ["Pb", "1a", 0.2376, 0.5019, 0.7444], ["Pb", "1a", 0.4798, 0.0087, 0.476], ["Pb", "1a", 0.7277, 0.5178, 0.2364], ["Zr", "1a", 0.1369, 0.6946, 0.3721], ["Zr", "1a", 0.6442, 0.6903, 0.8777], ["Zr", "1a", 0.892, 0.1885, 0.6255], ["Ti", "1a", 0.3901, 0.1994, 0.1219], ["O", "1a", 0.0122, 0.8871, 0.5159], ["O", "1a", 0.0321, 0.3847, 0.0228], ["O", "1a", 0.0361, 0.3901, 0.4848], ["O", "1a", 0.2971, 0.8864, 0.7402], ["O", "1a", 0.3059, 0.9024, 0.2602], ["O", "1a", 0.3111, 0.3876, 0.2541], ["O", "1a", 0.5038, 0.9061, 0.0148], ["O", "1a", 0.5144, 0.39, 0.5116], ["O", "1a", 0.5263, 0.3901, -0.0004], ["O", "1a", 0.7748, 0.9036, 0.2382], ["O", "1a", 0.8227, 0.8853, 0.7706], ["O", "1a", 0.82, 0.3858, 0.7708]], "relaxed_in": "r²SCAN", "starting_structure": "a calculated one from the Materials Project"}, "values": {"host_band_gap_eV": 4.45, "stable_charges": [3, -1], "further_charges_may_be_stable": true, "transition_levels": [{"charges": "+3/-1", "above_valence_band_eV": 1.74, "below_conduction_band_eV": 2.7}]}, "ground_state": {"method": "r²SCAN", "program": "our DFT code", "energy_above_hull_meV_per_atom": 35, "magnetic_order": "none"}, "notes_on_the_results": {"notes": ["Charges from +3 to −1 were calculated, in a supercell of 60 atoms whose images lie 10.1 Å apart. There, at one mean-value k-point, away from Γ, VASP relaxed 20 defect structures with PBEsol, and then, with r²SCAN, the best at each charge that the defect held. A relaxation stops, often at its first step in the second functional, once it is predicted to gain under 4 meV more in the first or 8 meV in the second, and that gain is counted. One that runs out of steps may have up to 50 meV left. The size correction (after Kumagai and Oba) uses a static permittivity of 36 to 136 by axis. Of three sites it is on the one that is lowest at a charge of −1, by 0.07 and 0.19 eV in PBEsol. Its other charges were started only there, and on another site its levels may differ. Of the twelve sites that O has, only three were calculated.", "VASP then ran DD-RSH-CAM on six of the defect's structures and on the perfect cell, with the atoms held. Those are the states that were stable in r²SCAN or might become so, and the hybrid hasn't tested any other charge. The valence-band top is the perfect cell's highest level, moved by r²SCAN's step from its k-point to the true top, and the gap of 4.4 eV is DD-RSH-CAM's by our DFT code. These values leave out spin–orbit coupling, which narrows the ground state's gap by 0.10 eV. DD-RSH-CAM's share of exact exchange falls from 100% at short range to 17% at long range, which is the inverse of the crystal's electronic permittivity, and is half way between at 0.4 Å. Where a band edge is made of d levels whose shell isn't full, DD-RSH-CAM's gap can be far too wide: by 1 to 3 eV in the monoxides from MnO to NiO (Liu et al., 2020, J. Phys.: Condens. Matter 32, 015502). In our tests it is 0.7 eV too wide in TiO₂, whose shell is empty, and in LiCoO₂, whose cobalt has no moment, it is 6.5 eV where HSE06 gives 4.2.", "As the Fermi level rises through the gap, the defect's charge goes from +3 to −1. (+3/−1) lies 1.74 eV above the valence-band top and 2.70 eV below the conduction-band bottom. It takes more than one electron at once (negative U), and there the charge +2 lies 0.11 eV higher, +1 lies 0.53 eV higher and 0 lies 0.33 eV higher.", "Counting from the valence-band top, the study from r²SCAN's energies, in HSE06's gap of 4.0 eV, has (+3/−1) at 1.21 eV. That puts (+3/−1) 2.76 eV below HSE06's conduction-band bottom.", "At a charge of −1, it has 1 Ti at 1.88 Å and 1 Zr at 2.23 Å, where O had 1 Ti at 1.90 Å and 1 Zr at 2.21 Å. At a charge of +3, it has 2 O at 1.45 Å and 1 Ti at 1.97 Å, where O had 1 Ti at 1.90 Å and 1 Zr at 2.21 Å (of which 1 Zr is now 3.62 Å away), and lies 1.5 Å off the site.", "At a charge of +3, DD-RSH-CAM leaves a force of 0.9 eV/Å, net of any in the perfect cell, on an atom, so that state might gain up to some tenths of an eV by relaxing.", "At a charge of +3 at least one starting structure didn't settle, or rearranged the whole cell, and is left out.", "No charge more positive than +3 was calculated, though it may reach one, so a level may be missing. Only the nearest neighbours are listed, so longer bonds may be left out.", "Another form of this crystal is 4 meV per atom lower, so this one may be unstable to a distortion that this supercell can't hold."]}, "run_times": {"this_property": ["Our DFT code, r²SCAN DFPT permittivity and Born charges with their ground state (20 atoms, 32 k-points, further k-points of its own for the field's response): 74 s on 16 vCPUs (AMD EPYC).", "Our DFT code, RPA@r²SCAN dielectric matrix at one q-point with its ground state (20 atoms, 4 k-points, 1,174 empty bands, 150 eV screening cutoff): 74 s on 16 vCPUs (AMD EPYC).", "Our DFT code, DD-RSH-CAM single point (20 atoms, 24 k-points): 2.2 min on 16 vCPUs (AMD EPYC).", "Our DFT code, DD-RSH-CAM's screened stand-in single point with band energies (20 atoms, 24 k-points, bands at 3 k-points): 2.9 min on 16 vCPUs (AMD EPYC).", "Our DFT code, r²SCAN single point (20 atoms, 32 k-points): 38 s on 4 vCPUs (Intel Xeon).", "Our DFT code, HSE06 single point with band energies (20 atoms, 24 k-points, bands at 3 k-points): 2.1 min on 16 vCPUs (AMD EPYC).", "Our DFT code, r²SCAN single point with band energies (20 atoms, 75 k-points, bands at 4 k-points): 14 s on 16 vCPUs (AMD EPYC).", "Our DFT code, r²SCAN DFPT Γ-point phonons, permittivity and Born charges with their ground state (20 atoms, 32 k-points, further k-points of its own for the field's response): 1.8 min on 16 vCPUs (AMD EPYC).", "Our DFT code, r²SCAN DFPT Γ-point phonons with their ground state (20 atoms, 140 k-points): 4.0 min on 16 vCPUs (AMD EPYC).", "pydefect, finite-size charge corrections, 34 runs: 2 to 3 s each on 4 vCPUs (AMD EPYC), summing to 72 s.", "Its runs, timed or not, include those on the perfect crystal, and the semilocal search for the defect's structures."]}}